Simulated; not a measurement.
{"formula": "SrMg5In7", "space_group": "Imm2", "property": "orbital make-up of the electronic states", "method": {"name": "r²SCAN, with Löwdin's projections of the states", "program": "our DFT code", "known_error": "In our tests on 61 crystals, our DFT code and VASP agreed within 0.05 eV on a centre and 1 point on a share nine times in ten, but another choice of orbitals often changes a share by 10 to 60% of itself, and typically moves a centre by 0.1 eV, or by 0.3 for an early metal's d and 0.7 for a metal's p."}, "notes": ["Our DFT code projects the states on free atoms' orbitals, made orthogonal by Löwdin's method, and our own script averages over energy, so counts and shares are approximate.", "A shell's centre is the mean energy of the middle 80% of its filled states, over all its element's atoms, and its marks are the means around their 10% and 90% points. Its count includes its share of the bonds, so a formally empty shell has one too.", "Energies are from the Fermi level, and states are counted down to −17 eV. A shell may have gaps between its marks, so its centre is a mean and needn't be a level. Weight in a distant band can pull a mark far out, and the centre too.", "Densities of states are of both spins, and are converged to about 5%, except beside narrow peaks and in dips. Those at the Fermi level are averaged over about 0.1 eV, so beside a steep edge they take in its tail.", "The rest of the states lies in shells that aren't named, such as most elements' outer s, or in no orbital, as between the atoms. Most metals' empty p shells aren't projected on, so their neighbours' counts and shares take in part of that weight.", "The empty d shell of Sr is projected on for the shares, and not for the counts.", "The d shell of Sr is wide enough to take in part of the neighbours' states, so its weight at the Fermi level can be too high.", "These states are calculated without spin–orbit coupling, which would split In 5p."], "values": {"filled_shells": {"In 5s": {"electrons_per_atom": 1.4, "centre_eV": -5.27, "lower_mark_eV": -8.2, "upper_mark_eV": -1.4}, "In 5p": {"electrons_per_atom": 2.5, "centre_eV": -2.83, "lower_mark_eV": -6.6, "upper_mark_eV": -0.6}}, "states_at_the_fermi_level_per_eV_per_atom": 0.35, "mean_states_per_eV_per_atom_in_ranges_from_the_fermi_level": {"−1.5 to 0 eV": 0.38, "−0.3 to 0 eV": 0.33, "0 to 0.3 eV": 0.37, "0 to 1.5 eV": 0.42}, "shares_at_the_fermi_level_percent": {"In 5p": 57, "In 5s": 17, "Sr 4d": 8, "the rest": 18}, "states_at_the_fermi_level_per_eV_per_atom_of_its_element": {"Sr 4d": 0.36, "In 5s": 0.11, "In 5p": 0.37}}, "structure": {"cell": {"a": 6.248, "b": 10.374, "c": 9.982}, "sites": [["Sr", "2a", 0, 0, 0], ["Mg", "2b", 0, 0.5, 0.2641], ["Mg", "8e", 0.2475, 0.2518, 0.7485], ["In", "2a", 0, 0, 0.3515], ["In", "2a", 0, 0, 0.653], ["In", "2b", 0, 0.5, 0.7288], ["In", "4d", 0, 0.301, 0.4941], ["In", "4d", 0, 0.3444, 0.0029]], "relaxed_in": "r²SCAN", "starting_structure": "a calculated one from the Alexandria database"}, "ground_state": {"method": "r²SCAN", "program": "our DFT code", "energy_above_hull_meV_per_atom": 38, "magnetic_order": "none"}, "notes_on_the_results": {"notes": ["Within 1.5 eV of the Fermi level the density of states, per eV and atom and averaged over about 0.1 eV, is highest (0.50) at +1.20 eV. Within 1.5 eV of the Fermi level it is lowest (0.32) at −0.20 eV."]}, "run_times": {"this_property": ["Our DFT code, r²SCAN single point with density of states, 2 runs (13 atoms, 7×7×7 k-mesh, 12×12×12 k-mesh for the density of states): 91 s to 1.7 min each on 16 vCPUs (AMD EPYC).", "Of these, the runs added for the analysis of the shells (methods run: r²SCAN) used 27 vCPU-minutes.", "Of these, the runs added for the analysis of the Fermi level (methods run: r²SCAN) used 24 vCPU-minutes.", "A calculation may also rest on runs that weren't added for it."]}}